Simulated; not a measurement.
{"step": "Ti(NH2)Cl4* → TiCl4* + NH2*", "face": "TiN(100)", "about": "Part of a network of reactions for the thermal atomic layer deposition of TiN on itself. The slab was cut from the crystal at rev-vdW-DF2's lattice (a = 4.230 Å), and is 6.4 Å thick, with its lowest 50% of atoms held and N and Ti outermost. In rev-vdW-DF2 it had the lowest surface energy of 6 endings with the film's own formula, of 6 low-index faces that aren't polar, each in its smallest cell. In rev-vdW-DF2's tests of this slab with Cl, CO and an adatom, a finer k-mesh than the energies' moved an energy of adsorption by up to 0.03 eV (1.4%), a wider cell (where the site was the same) by 0.010 eV (0.5%), and more held layers by 0.12 eV (6.2%), where the percentages are of those energies' mean size. Its low work function can bring the program's warning of density in the vacuum, but 7.5 Å more vacuum moved the energies of NH₃, NH₂ and Br by under 0.001 eV (0.1% of their binding). Vibrations are taken on a rigid slab, so by the reduced mass the stretch of a bond to one of its N, other than H's, can be a quarter or more too low.", "method": "Plane-wave PAW DFT in our DFT code. rev-vdW-DF2 made the structures and vibrations, from starts that learned potentials proposed, and r²SCAN+rVV10, optB88-vdW and RPBE are single points on those structures. optB88-vdW is close kin to rev-vdW-DF2, so their agreement shows little, and RPBE has no dispersion, so it binds large fragments too weakly. A star marks what is adsorbed. Each fragment is alone in its cell on a clean face, where a film that grows is crowded and rough. Energies are electronic, with no zero-point energy unless they say so. The slab is Ti48N48, with its lowest 48 atoms held, in a cell of 1.07 nm² by 25 Å, with a dipole correction. Its k-mesh is 2×2 shifted for structures and 3×3 for energies, which are extrapolated from a Gaussian smearing of 0.2 eV. Each energy had a search for lower electronic states. rev-vdW-DF2's also tested for a magnet, and the other methods have spin only where it found one. Wavenumbers are with the slab held still, so by the reduced mass the stretch of a bond to one of its atoms is too low, by up to about half where that atom is much the lighter. Reactants and products are each at their lowest found, and apart, from runs that aren't among those timed here. For a metal complex that any cycle doses, a whole silane, H2, O2, O3 and N2O, that is only among the forms in which it lands from the gas. Atoms count as bonded within 1.22 times the sum of their covalent radii plus 0.1 Å, and hollows of different stacking aren't told apart.", "search": "The learned potential PET-MAD began 18 scans and 40 guesses with the bonds half made, and refined the lowest, which it also tried at 24 other places. Another learned potential climbed from 32 copies of the lowest tops. DFT tried 1 of the lowest paths, and a lower one may exist. Moves between sites and conformers are taken to be faster than the step. One calculator jumped between all these structures, which is the likely cause of any warning on its trajectory's energy.", "known_errors": ["Against 15 barriers of small molecules on Ru, Rh, Ir and NiAl, derived from measurements (three are those of functionals that match molecular beams, one of them RPBE), the mean absolute error was 0.41 eV (46% of the mean size) in rev-vdW-DF2, 0.50 (55%) in r²SCAN+rVV10, 0.35 (39%) in optB88-vdW and 0.16 (18%) in RPBE. On average rev-vdW-DF2 put the 7 from the gas 0.56 eV (77%) too low, the 5 splittings on the surface 0.29 eV (31%) too low and the 3 recombinations 0.28 eV (22%) too high. In rev-vdW-DF2, 29 differences between them of over 0.2 eV (0.87 on average) were 58% off, and 86% had the right sign. So rev-vdW-DF2 missed our pass mark (0.2 eV and 25%, with differences under 50% off and 85% right in sign). RPBE met it. Trends between faces are barely tested. No measured case had a halogen, a precursor or a large ligand, or was on Mo or a silicide.", "In all 26 whole reactions that were checked against tabulated enthalpies (of metal halides, carbonyls and RuO₄), all four methods put the way from the gaseous precursor to the film too far uphill, by a mean 1.6 to 1.9 eV a molecule (47% to 57% of the mean size). Their spread doesn't show this error, and how it's shared among the steps is unknown.", "A random 162 steps were searched again on PET-MAD alone, about three times as hard and from another seed. In rev-vdW-DF2 its top was over 0.1 eV lower (about 14% of a typical barrier) in 24, and that much higher in 11. Only 10 of the lower ones were converged saddles that lead to the products, and those were at most 0.5 eV lower.", "As a test of the program alone, VASP made r²SCAN+rVV10 single points on the same structures for 1099 steps of smaller fragments without spin. Its barriers differed from our DFT code's by a mean 0.004 eV (0.6% of their mean size), and by at most 0.03."], "outcome": "The top is a saddle that was converged on DFT's forces, with a negative curvature along its mode. DFT relaxations from its two sides gave the structures before and after it. Those could stop at 0.05 eV/Å, so either may be a shelf and no true minimum.", "top_above_the_reactants_eV": {"rev-vdW-DF2": 1.1, "r²SCAN+rVV10": 1.19, "optB88-vdW": 1.09, "RPBE": 1.12, "range": "0.10 eV, 9% of their mean size (0.10 eV without RPBE)"}, "reaction_energy_eV": {"rev-vdW-DF2": -0.01, "r²SCAN+rVV10": -0.01, "optB88-vdW": -0.03, "RPBE": 0.0, "range": "0.03 eV, of values near zero (0.02 eV without RPBE)", "signs": "too near zero to tell"}, "rates": {"about": "By transition-state theory, at kT/h over the highest in free energy of the top and the two sides, with no tunnelling, diffusion or count of equivalent paths. Where two fragments meet, a constant is per site, and is to be multiplied by both coverages. The adsorbate's atoms vibrate harmonically on a rigid slab, with imaginary modes and those under 50 cm⁻¹ raised to that, which understates the entropy of what is loosely bound.", "°C": [200, 300, 400], "forward": {"rev-vdW-DF2_zero_point_change_to_the_top_eV": -0.01, "rev-vdW-DF2_prefactor_over_the_top_at_300_°C_per_s": "5.4e+12", "log10_rate_constant_per_s": {"rev-vdW-DF2": [1.2, 3.2, 4.7], "r²SCAN+rVV10": [0.2, 2.4, 3.9], "optB88-vdW": [1.2, 3.2, 4.7], "RPBE": [1.0, 3.0, 4.5], "range": [1.0, 0.8, 0.8], "range_without_RPBE": [1.0, 0.8, 0.8]}}, "backward": {"rev-vdW-DF2_zero_point_change_to_the_top_eV": 0.03, "rev-vdW-DF2_prefactor_over_the_top_at_300_°C_per_s": "2.3e+12", "log10_rate_constant_per_s": {"rev-vdW-DF2": [0.3, 2.4, 3.9], "r²SCAN+rVV10": [-0.8, 1.5, 3.1], "optB88-vdW": [0.1, 2.2, 3.7], "RPBE": [0.2, 2.3, 3.7], "range": [1.1, 0.9, 0.8], "range_without_RPBE": [1.1, 0.9, 0.8]}}}, "in_rev-vdW-DF2": {"apart": {"Ti(NH2)Cl4*": "Ti to 1 N and 4 Ti; Cl to 1 Ti (×3); N to 1 Ti", "TiCl4*": "Ti to 1 N and 4 Ti; Cl to 1 Ti (×4)", "NH2*": "N to 1 Ti"}, "along_the_path": {"before": {"eV_against_the_top_on_the_structures_mesh": -1.12, "parting_Ti1–N6_Å": 2.08, "bonded": "Ti to 1 N and 4 Ti; Cl to 1 Ti (×3); N to 1 Ti"}, "top": {"eV_against_the_top_on_the_structures_mesh": 0.0, "parting_Ti1–N6_Å": 2.95, "bonded": "Ti to 1 N and 4 Ti; Cl to 1 Ti (×3); N to 2 Ti"}, "after": {"eV_against_the_top_on_the_structures_mesh": -0.15, "parting_Ti1–N6_Å": 3.62, "bonded": "Ti to 1 N and 4 Ti; Cl to 1 Ti (×3); N to 2 Ti"}}, "at_the_top": {"bonds_to_the_slab_Å": {"Ti1–N(s)": [2.09], "Ti1–Ti(s)": [3.03, 3.11, 3.15, 3.18], "Cl2–Ti(s)": [2.46], "Cl3–Ti(s)": [2.48], "Cl5–Ti(s)": [2.44], "N6–Ti(s)": [2.12, 2.53]}, "own_bonds_Å": {"Ti1–Cl2": 2.42, "Ti1–Cl3": 2.37, "Ti1–Cl4": 2.29, "Ti1–Cl5": 2.42, "N6–H7": 1.02, "N6–H8": 1.03}, "bader_charge_e": -1.26, "bader_charges_e": {"Ti1": 1.76, "Cl2": -0.64, "Cl3": -0.62, "Cl4": -0.59, "Cl5": -0.63, "N6": -1.23, "H7": 0.36, "H8": 0.34}, "work_function_eV": {"clean": 3.17, "with_it": 5.0}, "d_band_centre_of_the_bonded_atoms_when_clean_eV": 0.79, "largest_move_of_a_slab_atom_Å": 0.2, "wavenumbers_cm-1": "167i 63 72 84 97 142 149 162 182 198 230 235 244 256 303 310 378 420 555 685 755 1487 3346 3438", "structure_Å": "Ti1 0.00 0.00 2.23; Cl2 -0.57 2.34 2.41; Cl3 -2.30 -0.50 2.48; Cl4 0.87 0.15 4.35; Cl5 0.46 -2.36 2.42; N6 2.58 1.37 1.83; H7 1.97 1.97 2.39; H8 3.23 0.91 2.48; Ti(s) -2.20 -0.50 0.00; Ti(s) 0.33 -2.19 0.00; Ti(s) -0.54 2.06 -0.03; Ti(s) 2.04 0.39 0.03; N(s) -0.08 -0.05 0.15; Ti(s) 3.59 2.77 -0.02"}}, "run_times": ["a search for a fragment's poses with the learned potential PET-MAD (104 atoms): 506 s on 16 vCPUs (AMD EPYC).", "a search for a step's saddles with the learned potential PET-MAD (104 atoms): 836 s on 16 vCPUs (AMD EPYC).", "rev-vdW-DF2 search for a saddle and its ends in our DFT code, with the learned potential PET-MAD choosing the steps (104 atoms): 384 s on 16 vCPUs (AMD EPYC).", "rev-vdW-DF2 relaxation of a slab in our DFT code (96 atoms): 72 s on 16 vCPUs (Intel Xeon).", "rev-vdW-DF2 single point on a slab in our DFT code, with a search for lower electronic states, 3 runs (96 to 104 atoms): 53 to 339 s each on 16 vCPUs (AMD EPYC, Intel Xeon).", "r²SCAN+rVV10 single point on a slab in our DFT code, with a search for lower electronic states, 2 runs (96 to 104 atoms): 141 to 334 s each on 16 vCPUs (AMD EPYC, Intel Xeon).", "optB88-vdW single point on a slab in our DFT code, with a search for lower electronic states, 2 runs (96 to 104 atoms): 53 to 141 s each on 16 vCPUs (AMD EPYC, Intel Xeon).", "RPBE single point on a slab in our DFT code, with a search for lower electronic states, 2 runs (96 to 104 atoms): 90 to 125 s each on 16 vCPUs (Intel Xeon).", "searches for saddles and their ends with a learned potential, and not DFT (104 atoms): 37 s on one shared H100.", "rev-vdW-DF2 force constants of an adsorbate by finite differences in our DFT code, 2 runs (104 atoms): 489 to 491 s each on 16 vCPUs (AMD EPYC, Intel Xeon)."]}